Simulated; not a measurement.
{"formula": "Ba3Fe2O5Br2", "space_group": "I2_13", "property": "relaxed structure and formation energy", "method": {"name": "r²SCAN+U (U = 2.5 eV on Fe)", "program": "dft", "known_error": "On oxides and halides with a U in our tests, it missed measured formation enthalpies by 0.03 eV per atom and volumes by 1% on average. Its competing phases and elements may have used any of our builds. Put on one zero, their energies agreed within 0.13 meV per atom in nine of ten, but about one magnetic run in fifty ended in another state."}, "notes": ["The hull is built from a list of measured and predicted phases of these elements, in the same method. Most of those were relaxed by a learned potential and then loosely by DFT, which in a few left the potential's cell as it was.", "The energies of the metals with a U, and of O₂, F₂ and Cl₂, each have a shift that is fitted to measured formation enthalpies.", "A label such as O1 counts that element's sites, in the structure's order.", "The formation energy is relative to bcc Ba, Fe's fitted energy, O₂'s fitted energy and solid Br₂.", "Our list of phases has no other structure of this formula, so none was compared.", "Its gap is called direct or indirect in the zone of the magnetic cell, which is twice as large as the crystal's primitive cell and folds its bands.", "In our tests on oxides, the gap in r²SCAN with a U missed measured ones by 0.5 eV on average, and was about as often too wide as too narrow.", "r²SCAN+U can choose the wrong magnetic order, or give one to a crystal that really has none."], "caution": "Some of these results are doubtful; see the notes after them.", "values": {"formation_energy_eV_per_atom": -2.455, "energy_above_hull_meV_per_atom": 0, "band_gap_eV": 3.38, "gap_is_direct": true, "least_direct_gap_eV": 3.38, "density_g_per_cm3": 4.93, "volume_Å3_per_atom": 21.44, "magnetic_order": "antiferromagnetic", "kind_of_order_is_decided_in_this_method": true, "net_moment_μB_per_formula_unit": 0.0, "dimensions_of_bonding": 3, "is_polar": false, "nearest_neighbours_Å": {"Fe–O": 1.84, "Ba–O": 2.65, "O–Br": 3.16}, "neighbours": {"Ba": "5 O (2 at 2.65, 1 at 2.70 and 2 at 3.27 Å) and 4 Br (2 at 3.31 and 2 at 3.54 Å)", "Fe": "4 O (1 at 1.84 and 3 at 1.88 Å) [FeO₄ tetrahedron]", "O1": "1 Fe at 1.84 Å and 3 Ba at 2.65 Å", "O2": "2 Fe at 1.88 Å (154° apart) and 3 Ba (1 at 2.70 and 2 at 3.27 Å)", "Br": "1 O at 3.16 Å and 6 Ba (3 at 3.31 and 3 at 3.54 Å)"}, "shortest_distances_of_other_pairs_Å": {"Ba–Fe": 3.61, "Fe–Fe": 3.67}, "lowest_mixture_of_other_formulas": [{"formula": "Ba2Fe2O5", "space_group": "P2_1/c", "share_of_atoms": 0.5, "formation_energy_eV_per_atom": -2.365, "structure_is_from": "the Materials Project"}, {"formula": "Ba4OBr6", "space_group": "P6_3mc", "share_of_atoms": 0.306, "formation_energy_eV_per_atom": -2.68, "structure_is_from": "the Materials Project"}, {"formula": "BaFe2O4", "space_group": "Cmc2_1", "share_of_atoms": 0.194, "formation_energy_eV_per_atom": -2.172, "structure_is_from": "the Materials Project"}], "energy_above_that_mixture_meV_per_atom": -30}, "measured": ["Measured at an unlisted temperature: a = 10.004 Å (Leib and Müller-Buschbaum, Zeitschrift für anorganische und allgemeine Chemie, 1985; COD 2002343). The relaxed volume is 2.8% larger. In the measured cell, the relaxed fractional coordinates put every atom within 0.06 Å of its measured place.", "Measured: volume 20.86 Å³/atom (diffraction)."], "structure": {"cell": {"a": 10.095}, "sites": [["Ba", "12b", 0.4039, 0, 0.25], ["Fe", "8a", 0.095, 0.095, 0.095], ["O", "8a", 0.4896, 0.4896, 0.4896], ["O", "12b", 0.1367, 0, 0.25], ["Br", "8a", 0.3087, 0.3087, 0.3087]], "relaxed_in": "r²SCAN+U (U = 2.5 eV on Fe)", "before_relaxation": {"source": "a measured one from the Crystallography Open Database", "space_group": "I2_13", "cell": {"a": 10.004}, "sites": [["Ba", "12b", 0.4043, 0, 0.25], ["Fe", "8a", 0.0952, 0.0952, 0.0952], ["O", "8a", 0.4866, 0.4866, 0.4866], ["O", "12b", 0.1373, 0, 0.25], ["Br", "8a", 0.3088, 0.3088, 0.3088]]}}, "notes_on_the_results": {"notes": ["A learned potential took the relaxation's first steps, and DFT finished it. Its relaxation looked for no distortion of lower symmetry, except any that an order of spins or orbitals brings. A separate calculation of its harmonic phonons, in the same method, gave an imaginary mode. That may mean that the crystal would distort at 0 K, but in a metal or a magnet it can also be only an error of that calculation. These values are for the structure as given.", "Through its 5 O and 4 Br, Ba shares faces with 4 Ba, edges with 6 Ba and 4 Fe, and corners with 6 Ba. Through its 4 O, Fe shares edges with 6 Ba, and corners with 3 Fe (Fe–O–Fe 154°).", "The relaxed crystal is itself among the listed phases, one from the Materials Project, and the Materials Project or the COD lists a sample in its space group.", "Occupations of the d shells' natural orbitals, out of 1 for each spin, with U = 2.5 eV on Fe: Fe, majority 0.99 × 5 and minority 0.25, 0.21 × 2, 0.14 × 2."]}, "run_times": {"relaxation_and_ground_state": ["r²SCAN+U single point, 4 runs (24 atoms, spin-polarised): from 26 s (3×3×3 k-mesh, light settings) to 35 s (32 k-points, light settings) on 4 vCPUs (AMD EPYC), summing to 2.1 min.", "r²SCAN+U single point, 6 runs (spin-polarised): from 10 s (24 atoms, 3×3×3 k-mesh, light settings) to 37 s (48 atoms, 54 k-points) on 16 vCPUs (AMD EPYC), summing to 2.1 min.", "r²SCAN+U relaxation, 2 runs (3×3×3 k-mesh, spin-polarised): 21 s (24 atoms, 4 steps) and 36 s (48 atoms, 5 steps) on 16 vCPUs (AMD EPYC).", "r²SCAN+U single point (24 atoms, 3×3×3 k-mesh, light settings): 19 s on 4 vCPUs (AMD EPYC).", "r²SCAN+U single point with band energies, 2 runs (48 atoms, 54 k-points, spin-polarised): 41 s (bands at 2 k-points) and 81 s (bands at 18 k-points) on 16 vCPUs (AMD EPYC).", "Together these used 91 vCPU-minutes."]}}